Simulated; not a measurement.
{"fragment": "Rh(acac)(CO)2", "formula": "RhC7H7O4", "covered_by": "O*, 14 in the cell, or 7.9 a nm²", "abbreviations": {"acac": "acetylacetonate, C5H7O2"}, "face": "Rh(211)", "about": "Part of a network of reactions for the thermal atomic layer deposition of Rh on itself. The slab was cut from the crystal at rev-vdW-DF2's lattice (a = 3.811 Å), and is 8.4 Å thick, with its lowest 50% of atoms held. It has (111) terraces three atoms wide, between (100) steps. In rev-vdW-DF2's tests of this slab with Cl, CO and an adatom, a finer k-mesh than the energies' moved an energy of adsorption by up to 0.02 eV (1.3%), a wider cell (where the site was the same) by 0.006 eV (0.4%), and more held layers by 0.03 eV (1.7%), where the percentages are of those energies' mean size. The clean slab has no moment in rev-vdW-DF2, but r²SCAN+rVV10 has a magnetic state that is 2 meV an atom lower, which isn't used.", "method": "Plane-wave PAW DFT in our DFT code. rev-vdW-DF2 made the structures and vibrations, from starts that learned potentials proposed, and r²SCAN+rVV10, optB88-vdW and RPBE are single points on those structures. optB88-vdW is close kin to rev-vdW-DF2, so their agreement shows little. RPBE has no dispersion, so it binds large fragments too weakly, to the slab and to each other. A star marks what is adsorbed. Energies are electronic, with no zero-point energy unless they say so. PET-MAD ran with D3 dispersion. The slab is Rh120, with its lowest 60 atoms held, in a cell of 1.78 nm² by 27.5 Å, with a dipole correction. Its k-mesh is 2×2 shifted for structures and 2×2 shifted for energies, which are extrapolated from a Gaussian smearing of 0.2 eV. Each energy had a search for lower electronic states. rev-vdW-DF2's also tested for a magnet, and the other methods have spin only where it found one. In a bond or a structure the slab's atoms are marked (s) and the layer's (l), and z is from the slab's highest atom under the layer alone. Atoms count as bonded within 1.22 times the sum of their covalent radii plus 0.1 Å, and hollows of different stacking aren't told apart. Wavenumbers are with the slab held still, so by the reduced mass the stretch of a bond to one of its atoms is too low, by up to about half where that atom is much the lighter. The layer is held still too, so the stretch of a heavy atom's bond to one of its light atoms can be several times too low. The layer's copies are spectators, and whatever the equation names is added to them. Every structure has that same count, which stay whole on the slab but are arranged anew, and its energy is taken against the layer alone, as its own search arranged it, which needn't be the lowest way. What is added can squeeze the spectators into the rest of a small cell, which can cost more than on a wide face at this coverage. Only a metal atom that is added, bare or in a complex, may bond to spectators, and not if one of its ligands is their like. Any other bond to one counts as another species, and so as another step. Whether such a layer would form, or last at a process's temperature, isn't tested here.", "the_layer_alone_in_rev-vdW-DF2": {"copies_by_their_bonds": {"O to 3 Rh": 13, "O to 2 Rh": 1}}, "known_errors": ["Against 9 binding energies of H, O and small molecules on Ru, Rh and Ir, derived from measurements, the mean absolute error was 0.33 eV (29% of the mean size) in rev-vdW-DF2, 0.49 (43%) in r²SCAN+rVV10, 0.33 (29%) in optB88-vdW and 0.29 (25%) in RPBE. In rev-vdW-DF2, all of them were too strong. RPBE's error is mostly that of NH₃ and two alkanes, which it binds too weakly or not at all. In rev-vdW-DF2, 7 differences between them of over 0.2 eV (0.61 on average) were 25% off, and 100% had the right sign. So rev-vdW-DF2 missed our pass mark (0.2 eV and 25%, with differences under 50% off and 85% right in sign). Trends between faces are barely tested. No measured case had a halogen, a precursor or a large ligand, or was on Mo or a compound.", "In all 26 whole reactions that were checked against tabulated enthalpies (of metal halides, carbonyls and RuO₄), all four methods put the way from the gaseous precursor to the film too far uphill, by a mean 1.6 to 1.9 eV a molecule (47% to 57% of the mean size). Their spread doesn't show this error, and how it's shared among the steps is unknown.", "That check is of clean faces. Among spectators only two values were checked, water's binding among O on Ru and CO's barrier to burning among O on Rh (with 0.44 of a layer, against the measured 0.5), and the mean absolute error was 0.18 eV (20% of the mean size) in rev-vdW-DF2, 0.33 (37%) in r²SCAN+rVV10, 0.18 (21%) in optB88-vdW and 0.27 (30%) in RPBE. These are too few for a pass.", "A lower arrangement may exist. A fragment that is no step's reactant has seldom had such a start.", "Of 161 random states and tops on covered faces, a search twice as long from another seed found one lower by over 0.1 eV for 29 (18%), by 1.12 eV at most, and only a higher one for 25. It found one for 1 of the 2 that had none.", "In 14 random cases with no spin in the narrower cells, VASP's r²SCAN+rVV10 gave the saddles' heights over their two ends within 0.008 eV of this program's on average (1.0% of their mean size), and 0.04 eV at worst."], "search": "The learned potential PET-MAD relaxed 112 starts, and then 96 changes to the lowest. The starts brought the free molecule down onto the layer or into a hole in it, or took its poses from the clean face, so a lower form may lie behind a barrier. Some were set aside, as two spectators came within bonding distance (1 start). Another learned potential relaxed the lowest again. DFT relaxed 5 of the proposed structures.", "reaction": "Rh(acac)(CO)2(g) → Rh(acac)(CO)2*", "its_energy_eV": {"covered": {"rev-vdW-DF2": -1.56, "r²SCAN+rVV10": -2.02, "optB88-vdW": -1.86, "RPBE": 0.32, "range": "2.34 eV, 162% of their mean size (0.46 eV without RPBE)", "signs": "differ, but only by RPBE's"}, "clean": {"rev-vdW-DF2": -4.12, "r²SCAN+rVV10": -4.77, "optB88-vdW": -4.07, "RPBE": -1.68}}, "rise_from_the_clean_face_eV": {"rev-vdW-DF2": 2.56, "r²SCAN+rVV10": 2.74, "optB88-vdW": 2.22, "RPBE": 2.0, "range": "0.74 eV, 31% of their mean size (0.52 eV without RPBE)", "signs": "agree"}, "entrance": "PET-MAD pressed the molecule through the layer onto the slab and lifted it off in several ways, and DFT relaxed only the highest point of the lowest one or two, with the height of its centre held and springs that keep its bonds from stretching far, which can raise it. A point whose layer then moved by over 0.8 Å is passed over, so the easiest way in may be lower. It lay 2.2 Å from the slab, and at -1.21 eV against the free molecule in rev-vdW-DF2. So no clear barrier over the gas was seen, but the potential may hide one further in. The layer moved by up to 0.5 Å in that relaxation, so a point further in may lie higher.", "in_rev-vdW-DF2": {"bonded": "Rh to 1 Rh; C to 1 Rh", "bonded_on_the_clean_face": "Rh to 5 Rh; C to 1 Rh (×4); O to 1 Rh", "bonds_to_the_slab_Å": {"Rh1–Rh(s)": [2.9], "C8–Rh(s)": [2.28]}, "own_bonds_Å": {"C2–C6": 1.5, "Rh1–O7": 2.04, "C6–O7": 1.27, "C6–C8": 1.44, "C8–C10": 1.44, "C10–C11": 1.5, "Rh1–O15": 2.06, "C10–O15": 1.27, "Rh1–C16": 1.86, "C16–O17": 1.15, "Rh1–C18": 1.86, "C18–O19": 1.15}, "bader_charge_e": 0.38, "bader_charges_e": {"Rh1": 0.78, "C2": 0.02, "C6": 0.78, "O7": -1.09, "C8": -0.12, "C10": 0.81, "C11": 0.01, "O15": -1.08, "C16": 1.03, "O17": -1.09, "C18": 1.04, "O19": -1.07}, "work_function_eV": {"the_layer_alone": 5.82, "with_it": 5.02}, "wavenumbers_cm-1": "19 35 46 61 75 81 92 93 105 118 129 177 184 202 233 255 274 285 388 434 441 455 476 484 502 534 603 604 632 671 864 917 926 989 997 1006 1017 1170 1227 1341 1344 1380 1407 1412 1421 1438 1471 1515 2018 2069 2937 2939 3002 3015 3054 3065 3068", "to_the_nearest_spectators_Å": ["H14–O(l) 2.74", "H12–O(l) 2.91", "C8–O(l) 2.92"], "structure_Å": "Rh1 0.00 0.00 2.82; C2 2.39 3.62 2.81; H3 3.32 3.08 2.58; H4 2.29 4.50 2.17; H5 2.44 3.96 3.86; C6 1.21 2.71 2.68; O7 1.42 1.47 2.85; C8 -0.09 3.31 2.46; H9 -0.10 4.40 2.50; C10 -1.31 2.68 2.87; C11 -2.57 3.50 2.99; H12 -3.32 3.10 2.28; H13 -2.98 3.38 4.00; H14 -2.40 4.56 2.77; O15 -1.43 1.44 3.14; C16 1.33 -1.30 2.84; O17 2.16 -2.08 2.95; C18 -1.30 -1.34 2.82; O19 -2.11 -2.15 2.82; Rh(s) 0.17 0.16 -0.08; Rh(s) -0.16 3.08 0.19; O(l) -2.27 6.50 0.83; O(l) -4.14 4.58 -0.08; O(l) 0.84 4.87 0.18"}, "notes": ["Rh(acac)(CO)2* is bound differently on the clean face (Rh to 5 Rh; C to 1 Rh (×4); O to 1 Rh), so the two faces' values are of unlike states."], "doubts": ["Some of these results are doubtful; see the notes after them."], "notes_on_the_results": {"doubts": ["Rh(acac)(CO)2*, with the layer, moves an atom of the slab by about 0.8 Å, so it doesn't simply lie on the face as that was cut.", "In rev-vdW-DF2 1 of 4 starts of Rh(acac)(CO)2* on the clean face didn't stay as they were. The lowest of those became Rh(CO)2* + acac*, 0.12 eV above the given state, which may be short-lived."]}, "run_times": ["a search for a fragment's layers with the learned potential PET-MAD (160 atoms): 5,590 s on 16 vCPUs (Intel Xeon).", "anneals by molecular dynamics, and relaxations with a learned potential, and not DFT (134 atoms): 45 s on one shared H100.", "relaxations with a learned potential, and not DFT, 2 runs (134 to 153 atoms): 1 to 2 s each on one shared H100.", "rev-vdW-DF2 relaxation of a slab in our DFT code, 9 runs (134 to 153 atoms): 206 to 1,707 s each on 16 vCPUs (AMD EPYC, Intel Xeon).", "rev-vdW-DF2 single point on a slab in our DFT code, with a search for lower electronic states, 7 runs (134 to 153 atoms): 62 to 1,194 s each on 16 vCPUs (AMD EPYC, Intel Xeon).", "a search for a fragment's poses with the learned potential PET-MAD (139 atoms): 3,002 s on 16 vCPUs (Intel Xeon).", "a search for a fragment's poses among spectators with the learned potential PET-MAD (153 atoms): 3,006 s on 16 vCPUs (Intel Xeon).", "r²SCAN+rVV10 single point on a slab in our DFT code, with a search for lower electronic states, 4 runs (134 to 153 atoms): 288 to 945 s each on 16 vCPUs (AMD EPYC, Intel Xeon).", "optB88-vdW single point on a slab in our DFT code, with a search for lower electronic states, 4 runs (134 to 153 atoms): 95 to 128 s each on 16 vCPUs (AMD EPYC).", "RPBE single point on a slab in our DFT code, with a search for lower electronic states, 4 runs (134 to 153 atoms): 69 to 176 s each on 16 vCPUs (AMD EPYC, Intel Xeon).", "rev-vdW-DF2 force constants of an adsorbate by finite differences in our DFT code, 4 runs (153 atoms): 1,892 to 2,588 s each on 16 vCPUs (AMD EPYC, Intel Xeon).", "rev-vdW-DF2 relaxation with a molecule's height held in our DFT code, with the learned potential PET-MAD choosing the steps (153 atoms): 594 s on 16 vCPUs (AMD EPYC)."]}